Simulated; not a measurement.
{"material": "amorphous Hf₇₅Si₂₅ oxide", "nominal_atomic_percent": {"Hf": 25.0, "O": 66.67, "Si": 8.33}, "how_its_cells_were_made": "The learned potential PET-MAD-S 1.6 cooled 6 melts of about 100 atoms (starting temperature 4300 to 4500 K) at 94 to 98 K/ps, with its pressure corrected to DFT's, to 45% of their starting temperature, and then to 300 K in a few ps. VASP, in r²SCAN+rVV10 without spin, then relaxed each glass's atoms and volume at 0 K. Springs kept the hot anions from pairing. So fast a quench leaves more disorder than a real glass has, and the composition may really crystallise or unmix.", "cell": "Number 4 of 6. One cell's values scatter about the glass's.", "atoms_in_the_cell": {"Hf": 25, "O": 66, "Si": 8}, "structure": {"method": "A learned potential's quench, last relaxed in r²SCAN+rVV10 by our DFT code.", "cubic_cell_side_angstrom": 10.687, "positions_angstrom": {"Hf": [[0.45, 7.04, 8.42], [9.01, 3.51, 2.74], [4.57, 1.07, 4.55], [2.88, 2.43, 9.91], [0.58, 0.28, 1.75], [3.15, 5.51, 9.22], [7.4, 0.57, 7.2], [1.92, 7.02, 5.56], [3.39, 4.24, 6.26], [8.99, 9.21, 9.62], [6.28, 3.72, 8.85], [5.46, 7.5, 10.6], [7.3, 0.25, 3.26], [4.73, 7.94, 3.93], [5.86, 0.11, 9.8], [8.64, 5.85, 10.0], [2.28, 2.85, 2.9], [5.52, 6.62, 6.95], [4.13, 10.2, 1.62], [10.59, 4.39, 5.29], [8.67, 6.8, 5.21], [5.87, 2.43, 1.46], [2.31, 9.45, 9.53], [8.88, 1.66, 0.1], [0.63, 4.99, 1.02]], "O": [[10.2, 6.07, 6.4], [8.96, 7.74, 0.48], [10.62, 0.21, 5.79], [4.8, 5.84, 2.92], [6.0, 1.71, 8.3], [4.67, 8.24, 1.83], [9.31, 0.29, 3.48], [9.09, 7.34, 8.7], [2.16, 6.07, 7.44], [2.88, 8.2, 4.28], [0.35, 3.97, 2.99], [10.18, 2.12, 1.53], [4.72, 6.92, 8.75], [4.37, 9.38, 10.28], [6.86, 0.43, 5.3], [5.3, 4.57, 7.17], [6.11, 0.29, 1.32], [9.24, 4.72, 1.06], [3.49, 2.84, 4.8], [0.5, 6.91, 4.19], [9.79, 10.51, 0.41], [4.45, 1.36, 0.11], [4.1, 5.96, 0.46], [4.05, 0.27, 6.25], [2.07, 4.31, 10.45], [6.7, 6.7, 4.15], [8.41, 4.32, 8.57], [6.92, 4.26, 2.52], [8.46, 2.18, 7.22], [5.14, 8.47, 5.96], [9.17, 7.27, 2.96], [2.3, 0.72, 9.13], [0.39, 9.21, 2.71], [4.58, 3.79, 9.8], [7.88, 0.33, 9.45], [6.93, 6.72, 1.58], [2.84, 3.6, 8.03], [9.12, 8.72, 5.27], [8.89, 4.95, 4.29], [5.82, 9.9, 7.91], [7.87, 1.9, 2.03], [7.5, 9.14, 2.44], [10.02, 2.46, 9.4], [7.07, 2.74, 10.53], [5.97, 1.92, 3.46], [4.02, 6.18, 5.57], [2.2, 10.04, 0.88], [3.44, 1.01, 2.88], [5.11, 9.95, 3.61], [10.65, 5.56, 9.74], [1.82, 4.89, 5.16], [2.36, 4.97, 2.34], [0.65, 8.44, 6.66], [9.04, 9.88, 7.55], [9.65, 2.54, 4.64], [1.93, 2.09, 1.1], [4.21, 3.54, 1.9], [6.89, 8.81, 10.15], [0.34, 8.96, 9.26], [10.66, 3.53, 7.06], [7.4, 6.66, 6.69], [3.24, 9.0, 7.76], [6.64, 5.69, 9.83], [0.67, 6.85, 1.53], [1.01, 1.29, 3.62], [2.12, 7.23, 9.66]], "Si": [[4.49, 9.61, 6.98], [6.45, 5.74, 2.86], [10.3, 1.07, 4.47], [8.14, 7.85, 1.85], [10.09, 9.45, 6.32], [3.84, 5.12, 1.79], [9.47, 3.14, 8.05], [0.13, 7.65, 2.81]]}}, "density": {"method": "The volume that VASP's r²SCAN+rVV10 gave after the learned potential's quench.", "known_error": "It was 4% from the measured density (root mean square) in 45 oxide glasses and dense films.", "g_per_cm3": 7.81}, "thermal_conductivity": {"method": "Calculated by the harmonic theory of Allen and Feldman, in r²SCAN+rVV10 without spin, by our plane-wave PAW DFT code. That relaxed the cell's atoms again at its volume, to 0.003 eV/Å, and found its force constants by perturbation theory, at 500 eV and Γ. They were interpolated to 4×4×4 wavevectors, with the long-ranged forces of the Born charges. A mode's diffusivity sums its couplings to the others by the heat flux, and we gave that sum's delta function a Gaussian's standard deviation of 1.2 meV, which is four spacings of the lower half of the modes. The modes have Bose–Einstein statistics, and the structure is frozen at every temperature. Anharmonicity, the long free paths of sound waves, any electrons' heat and a film's interfaces are left out.", "known_error": "It usually reads low, and it failed its check on films. For about 55 bulk oxide glasses at room temperature, it gave a median 0.8 of the measured value, and 0.65 to 1.1 for eight in ten. About a quarter of those were measured as diffusivities, which we multiplied by our own heat capacities. For 19 oxide and nitride films the median was 0.8 too, but that range was 0.5 to 1.6, and it predicted the changes between one laboratory's films no better than assuming none. In–Zn and In–Ga–Zn oxides read 0.45 to 0.75, and no oxide of Hf or Zr could be checked. Other temperatures are nearly unchecked, and the cold values can be much lower still, as Si₃N₄'s was at 100 K.", "at_300_k_w_per_m_k": 0.716, "along_x_y_and_z_at_300_k_w_per_m_k": [0.731, 0.703, 0.714], "by_temperature_w_per_m_k": {"100 K": 0.349, "150 K": 0.483, "200 K": 0.586, "250 K": 0.661, "300 K": 0.716, "400 K": 0.786, "500 K": 0.826, "600 K": 0.85}}, "dielectric_response": {"method": "Perturbation theory in r²SCAN+rVV10 by our DFT code, on a shifted 2×2×2 mesh, with the ions' part from the harmonic modes at Γ. One soft mode can dominate that part in a cell.", "known_error": "These weren't themselves checked against measurements. In 356 oxide cells both constants were a median 2% above those of a method in VASP, whose static constant erred by about 25% against measured oxides. That one was 1.6 to 1.8 times too high for five of nine films with much La or Zr, and only 0.4 to 0.6 of the four highest measured constants, those of Nb₂O₅, SrTa₂O₆, LaLuO₃ and a bismuth borate.", "electronic_dielectric_constant": 3.87, "static_dielectric_constant": 15.3, "mean_born_charges_e": {"Hf": 4.86, "O": -2.28, "Si": 3.59}}, "run_times": ["r²SCAN+rVV10 relaxation, perturbation theory with a field and Allen–Feldman sums in our DFT code (99 atoms): 839 s on 16 vCPUs (AMD EPYC)."]}